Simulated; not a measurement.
{"formula": "Ta2RhAu", "space_group": "P4mm", "property": "Bader charges", "method": {"name": "r²SCAN, with Bader's analysis of the density", "program": "our DFT code", "known_error": "In our tests on over 100 crystals, our DFT code's and VASP's mean charges of an element differed by 0.01 e in the median, and by about 0.3 e at most, in perchlorates, where our DFT code's match a calculation with all the electrons."}, "notes": ["Sites are numbered by element in the order of the structure's list, and are given only where an element's atoms differ by 0.05 e or more.", "A Bader charge is not an oxidation state: in a salt it's usually smaller, and in an alloy it also counts how the atoms share the space.", "Our own script averages the atoms' charges, and gives any maximum of the density on a bond between two like atoms of a non-metal or metalloid to those atoms.", "Electrons between the atoms, as in an electride, count as an atom's unless the density has a maximum there.", "The values leave out spin–orbit coupling."], "structure": {"cell": {"a": 3.299, "c": 6.147}, "sites": [["Ta", "1a", 0, 0, 0], ["Ta", "1b", 0.5, 0.5, 0.2856], ["Rh", "1a", 0, 0, 0.4922], ["Au", "1b", 0.5, 0.5, 0.7596]], "relaxed_in": "r²SCAN", "starting_structure": "a calculated one from the Alexandria database"}, "values": {"mean_charges_e": {"Ta": 0.91, "Rh": -0.85, "Au": -0.98}, "charges_of_unlike_sites_e": {"Ta1": 0.83, "Ta2": 1.0}, "mean_basin_volumes_Å3": {"Ta": 15.1, "Rh": 17.2, "Au": 19.5}}, "ground_state": {"method": "r²SCAN", "program": "our DFT code", "energy_above_hull_meV_per_atom": 26, "magnetic_order": "none"}, "run_times": {"this_property": ["Our DFT code, r²SCAN single point with Bader charges (4 atoms, 3,150 k-points): 38 s on 4 vCPUs (AMD EPYC)."]}}